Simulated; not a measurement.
{"formula": "Ba3Mg2Sn9", "space_group": "Immm", "property": "plasma frequency and Fermi velocity", "method": {"name": "r²SCAN", "program": "The DFT code and BoltzTraP2 26.3.1", "known_error": "In our tests on 28 metals, its plasma frequencies missed the measured ones by 13% in the median and were mostly too high, most of all in the magnets Fe and FeSn, at 1.7 and 2.6 times the measured."}, "notes": ["BoltzTraP2 interpolated the bands from 1472 irreducible k-points. The sums over the Fermi surface are at 300 K, without spin–orbit coupling. The plasma frequency is Drude's, unscreened. All electrons are taken to have one mean free path λ, which isn't calculated. Correlations that make electrons heavier are left out.", "The remaining notes are on the crystal's structure and ground state.", "r²SCAN puts grey tin, the reference for Sn, about 0.1 eV per atom too far below white tin, the metal (against the real difference in Mehl et al., arXiv:2010.07168). So a metal's formation energy can be about 0.1 eV too high for each Sn atom, as our fit to measured intermetallics also finds, with a wide scatter. That changes its energy above the hull only where elemental Sn is a competing phase."], "caution": "The crystal's structure or ground state is in some doubt; see the notes after the results.", "structure": {"cell": {"a": 4.634, "b": 12.085, "c": 15.717}, "sites": [["Ba", "2a", 0, 0, 0], ["Ba", "4i", 0, 0, 0.2765], ["Mg", "4h", 0, 0.1588, 0.5], ["Sn", "2d", 0.5, 0, 0.5], ["Sn", "8l", 0, 0.3073, 0.1545], ["Sn", "8l", 0, 0.3389, 0.3659]], "relaxed_in": "r²SCAN", "starting_structure": "a calculated one from the Alexandria database"}, "values": {"plasma_frequency_eV": 3.23, "rms_fermi_velocity_1e5_m_per_s": 6.04, "resistivity_times_mean_free_path_1e-16_ohm_m2": 31.6, "lowest_plasma_frequency_eV": 2.36, "highest_plasma_frequency_eV": 4.49, "resistivity_times_mean_free_path_along_best_axis_1e-16_ohm_m2": 18.8, "resistivity_times_mean_free_path_along_worst_axis_1e-16_ohm_m2": 49.6}, "ground_state": {"method": "r²SCAN", "program": "dft", "energy_above_hull_meV_per_atom": 103, "magnetic_order": "none"}, "notes_on_the_results": {"notes": ["The plasma frequency is 4.49 eV along c, 2.36 along b and 2.36 along a, with a root mean square of 3.23. On their own k-mesh, these sums have 0.34 states per eV and atom at the Fermi level.", "The resistivity times λ is 18.8 × 10⁻¹⁶ Ω m² along c, 46.2 along a and 49.6 along b, with a harmonic mean of 31.6.", "The remaining notes are on the crystal's structure and ground state.", "The crystal's relaxation moved far from the starting structure."]}, "run_times": {"this_property": ["r²SCAN single point with band energies, 9 runs (14 atoms, 135 k-points): from 21 s (bands at 37 k-points) to 3.3 min (bands at 1,472 k-points) on 16 vCPUs, summing to 8.3 min.", "BoltzTraP2, band interpolation and Boltzmann transport, 5 runs (14 atoms, 6 bands): from 4 s (37 irreducible k-points) to 14 s (1,472 irreducible k-points) on 4 vCPUs (AMD EPYC), summing to 32 s.", "Together these used 2.2 vCPU-hours."]}}